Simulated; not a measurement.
{"formula": "Ca4PdAu3", "space_group": "Pmm2", "property": "relaxed structure and formation energy", "method": {"name": "r²SCAN", "program": "dft", "known_error": "On alloys and other crystals with few anions or none in our tests, it missed measured formation enthalpies by 0.05 eV per atom and volumes by 1.5% on average. Its competing phases and elements may have used one too. Put on one zero, their energies agreed within 0.13 meV per atom in nine of ten, but about one magnetic run in fifty ended in another state."}, "notes": ["A learned potential took the relaxation's first steps, and DFT finished it. No distortion of lower symmetry was looked for, except any that an order of spins or orbitals brings, so the crystal may be unstable against one.", "The values with spin–orbit coupling rest on a further run, with no atom moved. All the others leave it out.", "The hull is built from a list of measured and predicted phases of these elements, in the same method. Most of those were relaxed by a learned potential and then loosely by DFT, which in a few left the potential's cell as it was.", "In our tests the cohesive energies of 22 transition metals missed by 0.4 eV per atom on average, and a compound carries its elements' errors in proportion.", "The states at the Fermi level are averaged over about 0.1 eV.", "A label such as Ca1 counts that element's sites, in the structure's order.", "The formation energy is relative to fcc Ca, fcc Pd (ferromagnetic in r²SCAN, unlike the real metal; the moments lower that metal by about 10 meV per Pd atom) and fcc Au.", "Our list of phases has no other structure of this formula, so none was compared."], "values": {"formation_energy_eV_per_atom": -0.817, "energy_above_hull_meV_per_atom": 2, "cohesive_energy_eV_per_atom": 3.66, "band_gap_eV": 0.0, "states_at_fermi_level_per_eV_per_atom": 0.41, "unenhanced_sommerfeld_coefficient_mJ_per_K2_per_mol_of_atoms": 0.97, "density_g_per_cm3": 7.19, "volume_Å3_per_atom": 24.77, "magnetic_order": "none", "formation_energy_with_spin_orbit_eV_per_atom": -0.819, "band_gap_with_spin_orbit_eV": 0.0, "states_at_fermi_level_with_spin_orbit_per_eV_per_atom": 0.45, "dimensions_of_bonding": 3, "is_polar": true, "nearest_neighbours_Å": {"Pd–Au": 2.82, "Au–Au": 2.86, "Ca–Pd": 3.01, "Ca–Au": 3.06}, "neighbours": {"Ca1": "1 Pd at 3.01 Å, 6 Au (4 at 3.11 and 2 at 3.19 Å) and 6 Ca (4 at 3.83 and 2 at 3.88 Å)", "Ca2": "7 Au (1 at 3.06, 4 at 3.10 and 2 at 3.15 Å) and 6 Ca at 3.88 Å", "Ca3": "2 Pd at 3.06 Å, 5 Au (4 at 3.09 and 1 at 3.11 Å) and 6 Ca (2 at 3.73 and 4 at 3.88 Å)", "Ca4": "3 Au (1 at 3.08 and 2 at 3.09 Å), 4 Pd at 3.10 Å and 6 Ca (2 at 3.73 and 4 at 3.83 Å)", "Pd": "2 Au at 2.82 Å and 7 Ca (1 at 3.01, 2 at 3.06 and 4 at 3.10 Å)", "Au1": "2 Pd at 2.82 Å and 7 Ca (1 at 3.06 and 6 at 3.09 Å)", "Au2 and Au3": "2 Au at 2.86 Å and 7 Ca at 3.08 to 3.19 Å"}, "lowest_mixture_of_other_formulas": [{"formula": "Ca2PdAu", "space_group": "P2_1/m", "share_of_atoms": 0.5, "formation_energy_eV_per_atom": -0.785, "structure_is_from": "Alexandria"}, {"formula": "CaAu", "space_group": "P2_1/m", "share_of_atoms": 0.5, "formation_energy_eV_per_atom": -0.853, "structure_is_by_analogy": true}], "energy_above_that_mixture_meV_per_atom": 2}, "structure": {"cell": {"a": 4.015, "b": 4.524, "c": 10.911}, "sites": [["Ca", "1a", 0, 0, 0], ["Ca", "1b", 0, 0.5, 0.2891], ["Ca", "1c", 0.5, 0, 0.5122], ["Ca", "1d", 0.5, 0.5, 0.7845], ["Pd", "1a", 0, 0, 0.7238], ["Au", "1b", 0, 0.5, 0.5697], ["Au", "1c", 0.5, 0, 0.2269], ["Au", "1d", 0.5, 0.5, 0.0666]], "relaxed_in": "r²SCAN", "before_relaxation": {"source": "a calculated one from the Open Quantum Materials Database", "space_group": "Pmm2", "cell": {"a": 4.006, "b": 4.591, "c": 10.993}, "sites": [["Ca", "1a", 0, 0, 0], ["Ca", "1b", 0, 0.5, 0.2875], ["Ca", "1c", 0.5, 0, 0.512], ["Ca", "1d", 0.5, 0.5, 0.7837], ["Pd", "1a", 0, 0, 0.7249], ["Au", "1b", 0, 0.5, 0.5674], ["Au", "1c", 0.5, 0, 0.2277], ["Au", "1d", 0.5, 0.5, 0.0644]]}}, "notes_on_the_results": {"notes": ["The relaxed crystal is itself among the listed phases, one from OQMD.", "No lower state came from starting with parallel spins."]}, "run_times": {"relaxation_and_ground_state": ["The learned potential PET-MAD, first guess at the structure, which DFT may not use (8 atoms): 10 s on 4 vCPUs (Intel Xeon).", "r²SCAN single point, 5 runs (8 atoms): from 19 s (168 k-points, light settings) to 42 s (432 k-points) on 4 vCPUs (AMD EPYC), summing to 2.4 min.", "r²SCAN relaxation, 2 runs (8 atoms): 15 s (192 k-points, 5 steps) and 20 s (432 k-points, 4 steps) on 16 vCPUs (AMD EPYC).", "r²SCAN single point with band energies (8 atoms, 240 k-points, bands at 225 k-points): 18 s on 16 vCPUs (AMD EPYC).", "r²SCAN single point with density of states (8 atoms, 147 k-points, 1,176-point k-mesh for the density of states): 14 s on 16 vCPUs (AMD EPYC).", "r²SCAN+SOC single point with density of states (8 atoms, 147 k-points, 1,176-point k-mesh for the density of states): 44 s on 16 vCPUs (AMD EPYC).", "Together these used 40 vCPU-minutes."]}}